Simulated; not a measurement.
{"formula": "Ga2O3", "crystal": "β-Ga2O3", "space_group": "C2/m", "property": "how much a point defect lowers the lattice thermal conductivity", "of": {"defect": "Be on Ga's site", "site": "4i (0.0907, 0, 0.295)", "charge": 1, "unpaired_electrons": 0, "guest's_distance_from_that_site_in_r²SCAN_Å": 0.38, "masses_amu": {"Be": 9.0, "Ga": 69.7}, "1e20_per_cm3_as_percent_of_the_atoms": 0.11}, "series": ["Defects on Ga's site in β-Ga2O3, at a charge of +1, as scatterers of heat", "Be on Ga's site in β-Ga2O3, at each charge, as a scatterer of heat", "Be on Ga's site in different crystals, at a charge of +1, as a scatterer of heat"], "method": {"programs": "VASP 6.6.1 for the forces, phono3py 4.13 for three-phonon scattering and the Boltzmann equation, FourPhonon 1.3 for four-phonon scattering, and our own scripts for the sum over the three lowest branches, isotope scattering (by Tamura's formula), relaxations, force constants and T-matrix", "steps": ["The defect's spin and starting structure were taken from a separate search of ours in VASP, among several structures.", "It was relaxed in r²SCAN in supercells of 90 and 160 sites, and from r²SCAN's structure in HSE06 and in PBEsol in 90, each at that method's own lattice constants, in a uniform background charge. Its distances and stretching constants are given for the large supercell in r²SCAN, and for the small one in the other two.", "In each of those, force constants were calculated for the guest and its first neighbours, and for any far-moved or spin-bearing atoms and their neighbours, by moves of ±0.02 Å, with symmetry used for equivalent atoms. In r²SCAN's small supercell that was done for the nearest 18 atoms, out to about the second neighbours, and every method takes the outer ones' part from there. In r²SCAN's large supercell it was also done for 4 atoms at the ends of the bonds beyond those that the strain weakens most, and every method takes their part from there. HSE06 and PBEsol take the change from the small supercell to the large one from r²SCAN. Further out, to about 9 Å, the change in the force constants comes from the defect's strain and the pure crystal's third-order constants.", "Each phonon's rate of scattering is the T-matrix's, which holds to all orders for one defect in an endless crystal (after Mingo and others, 2010). It's averaged over the defect's orientations, multiplied by the concentration, and added to the phonon's other rates. A rate that is given for a frequency is a weighted mean over the phonons within about 12% of it, each scaled to it as the fourth power (or within about 20% and as the square, for the pure crystal's). So near a sharp resonance it can be far from the rate at that very frequency. Mass and bonds interfere, so their separate parts don't add up to the whole. A resonance here is a frequency at which one scattering channel's phase shift rises through an odd multiple of π/2, where that channel scatters as strongly as it can. It may be sharp or very broad, and is counted only if the shift goes on by at least 0.1π before it falls back. The shifts are found with the crystal's spectrum smoothed over about 0.2% of its highest frequency, so a resonance that needs a sharper feature of that spectrum, such as a flat band's edge, isn't counted. In 200 tests on coarser grids of frequencies and wavevectors, 96% gave the same result within 3%. In the others the lowest resonance moved by up to 60%, or was found on only one grid.", "The pure crystal was relaxed in each method, at 0 K and with no thermal expansion. HSE06's was relaxed in r²SCAN with the hybrid's change in the forces and stress added, as found in a supercell of 90 atoms.", "Its harmonic force constants come from moving each atom by ±0.02 Å, in r²SCAN in a supercell of 160 atoms. HSE06's and PBEsol's are those, plus the method's own difference from r²SCAN in 90 atoms. Each supercell has one k-point, away from Γ, and a cutoff of 420 eV. The dipoles' long-range part has VASP's Born charges in PBEsol, and the electronic permittivity in r²SCAN from our DFT code. It's multiplied by 1.05 in HSE06 and 0.91 in PBEsol, as fitted to their distant force constants.", "Its third- and fourth-order constants were fitted to the forces in small, randomly shaken supercells, in r²SCAN and in PBEsol. HSE06 has no fit of its own. It takes r²SCAN's, with the third order multiplied by 0.99, the ratio of the two methods' cubic forces in one shaken supercell.", "The conductivity is the lattice's alone, with three-phonon, four-phonon and natural isotope scattering, and is a mean over directions unless one is named. Relaxation times were summed over a mesh of 2,990 wavevectors, except in the three lowest branches, which our own script summed over 6,000 distinct ones that crowd towards Γ. There the three- and four-phonon rates are interpolated, with the three-phonon ones near Γ calculated on meshes two and four times as fine. For longer waves than were calculated, both are taken to fall as the square of the frequency. What the full solution of the Boltzmann equation adds to the relaxation times' result was taken from a mesh of 126 wavevectors, and the tunnelling between branches was added."], "known_error": "This method missed our pass mark against measurements at 300 K. For 11 impurities that give few free carriers, r²SCAN's added thermal resistivity is typically off by a factor of 1.6, either way, where the mark was 1.5. The worst three are off by 2.5 to 3, and the conductivity itself typically by 22%. Of 21 pairs of their samples that differ clearly, 15 are in the right order. A twelfth impurity gave no result. No oxide is in that check. It's much worse for dopants that give free carriers. For five in Si, 3C-SiC and GaN, the measured added resistivity is typically four times r²SCAN's, and can be far more, probably because the carriers' own scattering is left out. So these values aren't those of a crystal with that many free carriers. The change in the force constants is cut off beyond the nearest atoms, in every method alike. Against r²SCAN's own forces for a frozen sound wave, on ten dopants, that put the bonds' part of the scattering off by about 10% in the middle of the acoustic band, and by a typical factor of 1.5 (2.7 at worst) at the lowest frequencies tested, either way. Against published calculations of 12 defects, r²SCAN's added resistivity is within 40% for nine. For three shallow dopants it's about two to four times smaller than theirs, which we haven't explained."}, "results": {"r²SCAN": {"mean_conductivity_at_300_K_without_free_carriers_W_per_m_K": {"pure": 19.0, "1e17 per cm³": 19.0, "1e18 per cm³": 18.9, "1e19 per cm³": 18.3, "1e20 per cm³": 14.5, "1e21 per cm³": 7.54}, "defects_per_cm3_that_lower_it_by": {"a tenth": 3e+19, "half": 5e+20}, "with_1e20_defects_per_cm3": {"fall_at_300_K_percent": 24, "added_thermal_resistivity_at_300_K_m_K_per_kW": 16, "conductivity_at_300_K_with_part_of_the_scattering_W_per_m_K": {"the change of mass alone": 18.2, "the change of the bonds alone": 14.5}, "other_conductivities_W_per_m_K": {"along a, at 300 K": {"pure": 14.1, "with_defects": 10.9}, "along b, at 300 K": {"pure": 24.5, "with_defects": 18.2}, "across a and b, at 300 K": {"pure": 18.6, "with_defects": 14.4}, "at 200 K": {"pure": 32.5, "with_defects": 21.5}, "at 400 K": {"pure": 13.6, "with_defects": 11.1}, "at 600 K": {"pure": 8.71, "with_defects": 7.64}, "with boundaries that limit free paths to 20 nm, at 300 K": {"pure": 6.17, "with_defects": 5.09}, "with boundaries that limit free paths to 100 nm, at 300 K": {"pure": 10.2, "with_defects": 7.7}, "with boundaries that limit free paths to 1000 nm, at 300 K": {"pure": 15.0, "with_defects": 11.0}}, "below_which_half_of_the_heat_is_carried_by_relaxation_times_at_300_K": {"frequency_THz": {"pure": 2.3}, "free_path_nm": {"pure": 79}}, "mean_scattering_rates_of_phonons_at_300_K_per_ns": {"1 THz": {"by_the_defects": 1.3, "by_their_mass_alone": 0.057, "by_their_bonds_alone": 1.2, "in_the_pure_crystal": 16}, "1.5 THz": {"by_the_defects": 8.8, "by_their_mass_alone": 0.28, "by_their_bonds_alone": 8.8, "in_the_pure_crystal": 36}, "2 THz": {"by_the_defects": 46, "by_their_mass_alone": 0.94, "by_their_bonds_alone": 49, "in_the_pure_crystal": 63}, "3 THz": {"by_the_defects": 79, "by_their_mass_alone": 4.1, "by_their_bonds_alone": 75, "in_the_pure_crystal": 130}, "4 THz": {"by_the_defects": 79, "by_their_mass_alone": 16, "by_their_bonds_alone": 78, "in_the_pure_crystal": 210}, "6 THz": {"by_the_defects": 110, "by_their_mass_alone": 46, "by_their_bonds_alone": 100, "in_the_pure_crystal": 320}}}, "lowest_resonance": {"frequency_THz": 2.8}, "the_guest's_neighbours": [{"to": "1 O", "distance_Å": 1.57, "stretching_constant_eV_per_Å2": 9.3}, {"to": "1 O", "distance_Å": 1.58, "stretching_constant_eV_per_Å2": 8.7}, {"to": "1 O", "distance_Å": 1.67, "stretching_constant_eV_per_Å2": 5.6}, {"to": "1 O", "distance_Å": 1.68, "stretching_constant_eV_per_Å2": 4.3}], "Ga's_neighbours_in_the_pure_crystal": [{"to": "3 O", "distance_Å": 1.84, "stretching_constant_eV_per_Å2": 13.2}, {"to": "1 O", "distance_Å": 1.87, "stretching_constant_eV_per_Å2": 10.5}], "principal_stiffnesses_against_moving_that_atom_alone_eV_per_Å2": {"Be": [7.4, 19.4, 20.0], "Ga in the pure crystal": [19.5, 24.7, 26.8]}}, "HSE06": {"mean_conductivity_at_300_K_without_free_carriers_W_per_m_K": {"pure": 16.4, "1e17 per cm³": 16.4, "1e18 per cm³": 16.4, "1e19 per cm³": 15.9, "1e20 per cm³": 13.1, "1e21 per cm³": 7.2}, "defects_per_cm3_that_lower_it_by": {"a tenth": 3.9e+19, "half": 6.6e+20}, "with_1e20_defects_per_cm3": {"fall_at_300_K_percent": 20, "added_thermal_resistivity_at_300_K_m_K_per_kW": 15, "conductivity_at_300_K_with_part_of_the_scattering_W_per_m_K": {"the change of mass alone": 15.8, "the change of the bonds alone": 13.1}, "other_conductivities_W_per_m_K": {"along a, at 300 K": {"pure": 12.1, "with_defects": 9.81}, "along b, at 300 K": {"pure": 20.9, "with_defects": 16.3}, "across a and b, at 300 K": {"pure": 16.3, "with_defects": 13.3}, "at 200 K": {"pure": 27.7, "with_defects": 19.6}, "at 400 K": {"pure": 11.8, "with_defects": 10.0}, "at 600 K": {"pure": 7.61, "with_defects": 6.88}, "with boundaries that limit free paths to 20 nm, at 300 K": {"pure": 5.65, "with_defects": 4.76}, "with boundaries that limit free paths to 100 nm, at 300 K": {"pure": 9.04, "with_defects": 7.12}, "with boundaries that limit free paths to 1000 nm, at 300 K": {"pure": 13.1, "with_defects": 10.1}}, "below_which_half_of_the_heat_is_carried_by_relaxation_times_at_300_K": {"frequency_THz": {"pure": 2.2}, "free_path_nm": {"pure": 74}}, "mean_scattering_rates_of_phonons_at_300_K_per_ns": {"1 THz": {"by_the_defects": 1.1, "by_their_mass_alone": 0.056, "by_their_bonds_alone": 1.1, "in_the_pure_crystal": 21}, "1.5 THz": {"by_the_defects": 7.1, "by_their_mass_alone": 0.27, "by_their_bonds_alone": 7.0, "in_the_pure_crystal": 47}, "2 THz": {"by_the_defects": 33, "by_their_mass_alone": 0.95, "by_their_bonds_alone": 35, "in_the_pure_crystal": 82}, "3 THz": {"by_the_defects": 86, "by_their_mass_alone": 3.7, "by_their_bonds_alone": 86, "in_the_pure_crystal": 160}, "4 THz": {"by_the_defects": 87, "by_their_mass_alone": 15, "by_their_bonds_alone": 87, "in_the_pure_crystal": 280}, "6 THz": {"by_the_defects": 110, "by_their_mass_alone": 50, "by_their_bonds_alone": 100, "in_the_pure_crystal": 380}}}, "lowest_resonance": {"frequency_THz": 3.0}, "the_guest's_neighbours": [{"to": "2 O", "distance_Å": 1.58, "stretching_constant_eV_per_Å2": 9.0}, {"to": "1 O", "distance_Å": 1.66, "stretching_constant_eV_per_Å2": 5.8}, {"to": "1 O", "distance_Å": 1.67, "stretching_constant_eV_per_Å2": 4.8}], "Ga's_neighbours_in_the_pure_crystal": [{"to": "3 O", "distance_Å": 1.84, "stretching_constant_eV_per_Å2": 12.8}, {"to": "1 O", "distance_Å": 1.87, "stretching_constant_eV_per_Å2": 9.9}], "principal_stiffnesses_against_moving_that_atom_alone_eV_per_Å2": {"Be": [7.8, 20.4, 20.7], "Ga in the pure crystal": [19.4, 24.2, 26.8]}}, "PBEsol": {"mean_conductivity_at_300_K_without_free_carriers_W_per_m_K": {"pure": 17.2, "1e17 per cm³": 17.2, "1e18 per cm³": 17.1, "1e19 per cm³": 16.6, "1e20 per cm³": 13.4, "1e21 per cm³": 7.04}, "defects_per_cm3_that_lower_it_by": {"a tenth": 3.3e+19, "half": 5.5e+20}, "with_1e20_defects_per_cm3": {"fall_at_300_K_percent": 22, "added_thermal_resistivity_at_300_K_m_K_per_kW": 17, "conductivity_at_300_K_with_part_of_the_scattering_W_per_m_K": {"the change of mass alone": 16.5, "the change of the bonds alone": 13.4}, "other_conductivities_W_per_m_K": {"along a, at 300 K": {"pure": 12.5, "with_defects": 9.84}, "along b, at 300 K": {"pure": 22.4, "with_defects": 17.0}, "across a and b, at 300 K": {"pure": 16.8, "with_defects": 13.2}, "at 200 K": {"pure": 29.1, "with_defects": 19.7}, "at 400 K": {"pure": 12.3, "with_defects": 10.2}, "at 600 K": {"pure": 7.93, "with_defects": 7.04}, "with boundaries that limit free paths to 20 nm, at 300 K": {"pure": 5.83, "with_defects": 4.86}, "with boundaries that limit free paths to 100 nm, at 300 K": {"pure": 9.48, "with_defects": 7.3}, "with boundaries that limit free paths to 1000 nm, at 300 K": {"pure": 13.8, "with_defects": 10.3}}, "below_which_half_of_the_heat_is_carried_by_relaxation_times_at_300_K": {"frequency_THz": {"pure": 2.2}, "free_path_nm": {"pure": 72}}, "mean_scattering_rates_of_phonons_at_300_K_per_ns": {"1 THz": {"by_the_defects": 1.4, "by_their_mass_alone": 0.065, "by_their_bonds_alone": 1.3, "in_the_pure_crystal": 18}, "1.5 THz": {"by_the_defects": 9.4, "by_their_mass_alone": 0.32, "by_their_bonds_alone": 9.5, "in_the_pure_crystal": 40}, "2 THz": {"by_the_defects": 48, "by_their_mass_alone": 1.1, "by_their_bonds_alone": 53, "in_the_pure_crystal": 70}, "3 THz": {"by_the_defects": 70, "by_their_mass_alone": 5.4, "by_their_bonds_alone": 65, "in_the_pure_crystal": 140}, "4 THz": {"by_the_defects": 77, "by_their_mass_alone": 20, "by_their_bonds_alone": 72, "in_the_pure_crystal": 230}, "6 THz": {"by_the_defects": 120, "by_their_mass_alone": 48, "by_their_bonds_alone": 120, "in_the_pure_crystal": 350}}}, "lowest_resonance": {"frequency_THz": 2.8}, "the_guest's_neighbours": [{"to": "2 O", "distance_Å": 1.59, "stretching_constant_eV_per_Å2": 9.1}, {"to": "2 O", "distance_Å": 1.67, "stretching_constant_eV_per_Å2": 5.4}], "Ga's_neighbours_in_the_pure_crystal": [{"to": "3 O", "distance_Å": 1.84, "stretching_constant_eV_per_Å2": 12.2}, {"to": "1 O", "distance_Å": 1.87, "stretching_constant_eV_per_Å2": 9.6}], "principal_stiffnesses_against_moving_that_atom_alone_eV_per_Å2": {"Be": [7.1, 19.5, 20.0], "Ga in the pure crystal": [18.0, 22.8, 25.0]}}}, "agreement": "At 300 K, 1e20 of these defects per cm³ lower the mean conductivity by 24% in r²SCAN, 20% in HSE06 and 22% in PBEsol. So the methods agree closely on the added resistivity, whose largest value is 1.09 times the smallest. Beside that of the Ga that it replaces, the guest's mean stiffness is 34% lower in r²SCAN, 31% lower in HSE06 and 29% lower in PBEsol. In every method the change of the bonds alone scatters more than that of mass. The lowest resonance is at 2.8 THz in r²SCAN, 3.0 THz in HSE06 and 2.8 THz in PBEsol.", "structure": {"host": {"cell_in_Å": {"r²SCAN": {"a": 12.276, "b": 3.047, "c": 5.822, "β": 103.8}, "HSE06": {"a": 12.285, "b": 3.042, "c": 5.807, "β": 103.736}, "PBEsol": {"a": 12.273, "b": 3.049, "c": 5.811, "β": 103.733}}, "sites_in_r²SCAN": [["Ga", "4i", 0.0907, 0.0, 0.295], ["Ga", "4i", 0.3412, 0.0, 0.1853], ["O", "4i", 0.1647, 0.0, 0.6094], ["O", "4i", 0.1733, 0.0, 0.0629], ["O", "4i", 0.4963, 0.0, 0.7561]], "starting_structure": "a measured one from the Crystallography Open Database"}, "the_guest's_place_in_r²SCAN_as_fractions_of_the_cell": [0.09, 0.058, 0.236], "nearby_atoms_in_r²SCAN_in_Å_from_the_guest_with_x_along_a_and_y_in_the_plane_of_a_and_b": [["Be", 0.0, 0.0, 0.0], ["O", -0.97, 1.24, -0.02], ["O", 1.23, -0.13, -0.99], ["O", -0.7, -1.45, 0.44], ["O", 0.08, -0.7, 1.53], ["Ga", -0.08, 2.81, 0.33], ["Ga", 1.43, 1.35, -2.37], ["O", -0.48, 1.35, -2.75], ["O", -0.51, -1.7, -2.57], ["Ga", 3.12, -0.17, -0.28], ["Ga", -2.89, 1.32, -0.29], ["O", 2.76, 1.35, 0.88], ["Ga", 1.43, -1.67, -2.35], ["Ga", 0.07, -3.22, 0.4], ["O", -2.8, -0.22, -1.66], ["O", 1.27, 2.89, -0.98], ["Ga", -1.47, -0.18, -3.0]]}, "notes": {"on all the methods": ["These values are for this defect alone, spread at random, with no clusters or precipitates. The higher concentrations may be far more than the crystal can dissolve.", "A charged defect comes with free carriers or with other defects that balance its charge, and their own scattering is left out, as is any heat that carriers conduct. For a shallow dopant, the free carriers can scatter more than the dopant does.", "The charge's pull on the ions is included only within the supercell. In 16 tests in r²SCAN, carrying it on to 11 Å by Coulomb's law typically raised the added resistivity by about 10% (from −4 to +21%), so it's probably a little low here, unless other charges screen that pull. The rates at the lowest frequencies typically rose by half, and at most nearly threefold, while some others fell. In 56 more tests it moved the lowest resonance by over 10% in about a tenth, and at most by a factor of two.", "Spin–orbit coupling is left out.", "In r²SCAN, the added resistivity at 1e20 per cm³ changes by 3.5% without the finest mesh of wavevectors, by relaxation times, and by 1.1% if the second neighbours' own force constants come from the strain alone.", "One of the pure crystal's shear moduli can be found from its long waves in two ways, which elasticity requires to agree. As speeds of sound, they differ by 8% in r²SCAN, probably from errors in the supercell's most distant force constants. ", "The pure crystal's own force constants and scattering rates were calculated once beforehand, in 1,291 core-hours, which the runs below leave out.", "VASP prints its BRMIX warning once in a charged cell's first, rough run, since that starts from neutral atoms' density. That one is harmless."]}, "run_times": ["r²SCAN relaxation in VASP, 2 runs (90 atoms): 1,550 to 1,648 s each on 16 vCPUs (AMD EPYC).", "r²SCAN force constants in VASP, 9 runs (90 atoms): 1,394 to 5,427 s each on 16 vCPUs (AMD EPYC, Intel Xeon).", "the change in the force constants, and the supercell's stability, 5 runs: 1 to 2 s each on 4 vCPUs (AMD EPYC, Intel Xeon).", "r²SCAN relaxation in VASP, 2 runs (160 atoms): 685 to 2,136 s each on 32 vCPUs (Intel Xeon).", "r²SCAN force constants in VASP, 13 runs (160 atoms): 1,361 to 4,050 s each on 32 vCPUs (AMD EPYC, Intel Xeon).", "the T-matrix, and the Boltzmann equation in phono3py, 3 runs: 147 to 175 s each on 16 vCPUs (AMD EPYC).", "the scattering's phase shifts, for any resonances, 3 runs: 79 to 88 s each on 16 vCPUs (AMD EPYC).", "HSE06 relaxation in VASP, 2 runs (90 atoms): 1,271 to 1,877 s each on 32 vCPUs (AMD EPYC).", "HSE06 force constants in VASP, 9 runs (90 atoms): 2,715 to 4,481 s each on 32 vCPUs (AMD EPYC, Intel Xeon).", "PBEsol relaxation in VASP (90 atoms): 819 s on 16 vCPUs (AMD EPYC).", "PBEsol force constants in VASP, 2 runs (90 atoms): 970 to 9,285 s each on 16 vCPUs (AMD EPYC)."]}